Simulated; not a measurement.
{"material": "amorphous Ge₂₄Se₅₀Te₂₆", "nominal_atomic_percent": {"Ge": 24.0, "Se": 50.0, "Te": 26.0}, "how_its_cells_were_made": "A learned potential (a NEP) cooled 6 melts of about 100 atoms (starting temperature 1200 K) at 0.7 K/ps, under 0.3 GPa, and another, PET-MAD, annealed them. VASP, in r²SCAN+rVV10 without spin, then relaxed each glass's atoms and volume at 0 K. The melts were cooled under a load, which was chosen to bring six trial glasses near their measured densities. So fast a quench leaves more disorder than a real glass has, and the composition may really crystallise or unmix.", "cells": 6, "density": {"method": "The volume that VASP's r²SCAN+rVV10 gave after the learned potential's quench.", "known_error": "It was about 4% under the measured density in 32 chalcogenide glasses and films.", "g_per_cm3": 4.56}, "thermal_conductivity": {"method": "Calculated by the harmonic theory of Allen and Feldman, in r²SCAN+rVV10 without spin, by our plane-wave PAW DFT code. That relaxed each cell's atoms again at its volume, to 0.003 eV/Å, and found its force constants by perturbation theory, at 300 eV and Γ. They were interpolated to 4×4×4 wavevectors, with the long-ranged forces of the Born charges. Those forces are left out in cells 4 and 5, where the filled and empty levels at that k-point, which may be a defect's, lie within 0.5 eV, and the levels there are smeared by 0.05 eV. A mode's diffusivity sums its couplings to the others by the heat flux, and we gave that sum's delta function a Gaussian's standard deviation of 0.34 to 0.35 meV, which is four spacings of the lower half of the modes. The modes have Bose–Einstein statistics, and the structure is frozen at every temperature. Anharmonicity, the long free paths of sound waves, any electrons' heat and a film's interfaces are left out.", "known_error": "It usually reads low, and it failed its check on changes. For about 35 chalcogenide glasses and films at room temperature, it gave a median of about 0.75 of the measured value, and 0.6 to 1.15 for eight in ten. Most bulk selenides read about 0.7, as did Ge₂Sb₂Te₅, the best-measured film, while one laboratory's films and two Te-rich glasses mostly read high. It followed the changes among bulk Ge–Ga–Se glasses, but among like tellurides it did worse than assuming none. Other temperatures are unchecked, and many such glasses soften or crystallise below 600 K.", "numerical_tests": "In tests on about ten chalcogenide cells, another k-point moved the value at 300 K by up to 4%, and the recommended 500 eV by about 1% at most. Leaving out the Born charges' forces lowered it by 2 to 6%. VASP's force constants, with our own sum, gave 7% more in one cell. Twice the atoms moved GeSe₂'s by −1 ± 3%.", "at_300_k_w_per_m_k": 0.126, "its_standard_error_over_the_cells": 0.002, "by_cell_at_300_k_w_per_m_k": {"1": 0.122, "2": 0.127, "3": 0.126, "4": 0.12, "5": 0.129, "6": 0.13}, "thermal_diffusivity_at_300_k_mm2_per_s": 0.105, "by_temperature_w_per_m_k": {"100 K": 0.115, "150 K": 0.121, "200 K": 0.124, "250 K": 0.125, "300 K": 0.126, "400 K": 0.127, "500 K": 0.127, "600 K": 0.127}}, "minimum_thermal_conductivity": {"method": "Cahill and Pohl's formula, for comparison, with the speeds of sound from Voigt's averages of VASP's r²SCAN+rVV10 elastic constants. For those a learned potential proposed how the ions follow a strain.", "known_error": "It reads high. For about 35 chalcogenides, the value at 300 K was a median 1.3 times the measured one, and 1.1 to 2.1 for eight in ten. Such cells' Young's moduli average about 14% under the measured ones, so the speeds are probably a little low.", "longitudinal_and_transverse_speeds_km_per_s": [2.14, 1.17], "at_300_k_w_per_m_k": 0.24, "at_high_temperature_w_per_m_k": 0.24}, "thermodynamics": {"method": "Our harmonic sums over the same r²SCAN+rVV10 modes of our DFT code, at constant volume.", "known_error": "They weren't checked against measurements. They leave out anharmonicity, expansion, the glass transition and the configurational entropy.", "heat_capacity_j_per_g_k": {"100 K": 0.197, "150 K": 0.232, "200 K": 0.249, "250 K": 0.258, "300 K": 0.263, "400 K": 0.269, "500 K": 0.272, "600 K": 0.273}, "vibrational_entropy_at_300_k_j_per_k_and_mole_of_atoms": 43.0, "zero_point_energy_mev_per_atom": 25.5}, "vibrations": {"method": "Our sums over the same harmonic r²SCAN+rVV10 modes and Allen–Feldman diffusivities of our DFT code, with the cells pooled. A participation ratio is 1 where all atoms share a mode's energy equally.", "known_error": "They weren't checked against measurements. In four cells of various glasses, VASP's wavenumbers agreed within about 5 cm⁻¹ (root mean square). So small a cell describes the lowest band poorly, and overstates a localised mode's participation ratio.", "columns": ["per cent of the modes", "their mean diffusivity in mm²/s", "per cent of the conductivity at 300 K", "their mean participation ratio at Γ", "per cent of the infrared intensity at Γ, by the Born charges of cells 1, 2, 3 and 6"], "by_wavenumber_per_cm": {"0 to 20": [3.4, 0.417, 14.1, 0.36, 0.4], "20 to 40": [10.1, 0.253, 25.5, 0.41, 0.9], "40 to 60": [11.5, 0.18, 20.6, 0.41, 1.7], "60 to 80": [12.0, 0.135, 16.1, 0.43, 2.5], "80 to 100": [10.9, 0.099, 10.6, 0.4, 3.5], "100 to 120": [7.1, 0.066, 4.6, 0.32, 2.6], "120 to 140": [3.7, 0.039, 1.4, 0.22, 2.1], "140 to 160": [3.2, 0.016, 0.5, 0.11, 2.6], "160 to 180": [4.1, 0.01, 0.4, 0.09, 2.9], "180 to 200": [5.2, 0.013, 0.6, 0.1, 5.5], "200 to 220": [4.3, 0.009, 0.3, 0.07, 3.3], "220 to 240": [4.2, 0.008, 0.3, 0.07, 7.3], "240 to 260": [5.6, 0.034, 1.7, 0.14, 31.7], "260 to 280": [5.5, 0.03, 1.4, 0.15, 17.2], "280 to 300": [5.9, 0.026, 1.3, 0.15, 9.0], "300 to 320": [3.4, 0.018, 0.5, 0.11, 6.9], "320 to 340": [0.1, 0.001, 0.0, 0.04, 0.0]}}, "dielectric_response": {"method": "Perturbation theory in r²SCAN+rVV10 by our DFT code, on one shifted k-point, with the ions' part from the harmonic modes at Γ. One soft mode can dominate that part in a cell, so these are medians over cells 1, 2, 3 and 6.", "known_error": "These weren't checked against measurements, and defect levels in a quenched cell's gap can inflate them. In 99 chalcogenide cells the electronic constant was a median 6% above that of a method in VASP, and the static one 9%. In cells 1 and 6, the program warned that the k-points may be too few for this response.", "electronic_dielectric_constant": 8.2, "static_dielectric_constant": 11.9, "mean_born_charges_e": {"Ge": 2.4, "Se": -1.21, "Te": 0.11}}, "run_times": ["r²SCAN+rVV10 relaxation, perturbation theory with a field and Allen–Feldman sums in our DFT code, 4 runs (100 atoms): 1,170 to 3,019 s each on 16 vCPUs (AMD EPYC).", "r²SCAN+rVV10 relaxation, perturbation theory and Allen–Feldman sums in our DFT code, 2 runs (100 atoms): 1,234 to 3,171 s each on 16 vCPUs (AMD EPYC)."]}